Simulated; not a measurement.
{"formula": "CrFeCoGa", "space_group": "F-43m", "property": "surface energy and work function", "of": {"face": "(1 1 0)", "termination": "CrFeCoGa, with CrFeCoGa at 2.04 Å beneath it as cut"}, "method": {"name": "r²SCAN on a slab", "program": "dft", "known_error": "In our r²SCAN tests on four faces of Fe and Ni, work functions were 0.25 to 1.0 eV too low, and Fe's mean surface energy matched measurement; other magnets' are untested."}, "notes": ["The slab was started in the crystal's magnetic order, and no other was tried at the face.", "The surface stress is rough: in our test on one face of a metal, it went from 0.8 to 1.9 N/m with the mesh and the thickness.", "The moments are sizes, for each element's outermost atoms, however deep those lie. Each is within a sphere whose radius is about 0.4 of its atom's shortest bond, so a change in that bond at the face changes the value by that alone.", "The cut breaks 17.0 Cr–Ga (2.89 Å), 17.0 Fe–Co (2.89 Å), 8.5 Co–Ga (2.50 Å), 8.5 Cr–Co (2.50 Å), 8.5 Cr–Fe (2.50 Å) and 8.5 Fe–Ga (2.50 Å) bonds per nm², for the two new faces together.", "The slab is bare and stoichiometric. A learned potential (PET-OMat) chose its cut and starting positions, from which r²SCAN relaxed it. A reconstruction may have been missed, and no other thickness was tried.", "The remaining notes are on the crystal's structure and ground state.", "r²SCAN puts the magnetic metals Cr, Fe and Co too low in energy beside many of their compounds, so one that has been made can seem unstable, most of all where that element is among its competing phases.", "r²SCAN can give a metal moments that are too large, or that the real one lacks, and can choose the wrong order."], "values": {"surface_energy_J_per_m2": 2.1, "work_function_eV": 4.71, "tensile_surface_stress_averaged_over_directions_N_per_m": 1.0, "outer_atoms_move_out_from_slab_middle_A": {"Fe": 0.0, "Co": 0.0, "Cr": -0.01, "Ga": 0.09}, "moment_within_spheres_of_topmost_atoms_μB": {"Cr": 2.93, "Fe": 2.82, "Co": 1.56}, "their_moment_within_spheres_in_the_crystal_μB": {"Cr": 2.43, "Fe": 1.97, "Co": 1.45}}, "structure": {"cell": {"a": 5.773}, "sites": [["Cr", "4a", 0, 0, 0], ["Fe", "4c", 0.25, 0.25, 0.25], ["Co", "4d", 0.75, 0.75, 0.75], ["Ga", "4b", 0.5, 0.5, 0.5]], "relaxed_in": "r²SCAN", "starting_structure": "a calculated one from the Materials Cloud three-dimensional crystals database, as copied in the data set Massive Atomic Diversity", "slab": {"atoms": 24, "thickness_A": 12.2, "surface_cell": {"a": 4.08, "b": 5.77, "gamma": 90.0}}}, "ground_state": {"method": "r²SCAN", "program": "dft", "energy_above_hull_meV_per_atom": 184, "magnetic_order": "ferrimagnetic"}, "run_times": {"this_property": ["The learned potential PET-OMat, first guess at the structure, which DFT may not use (4 atoms): 7 s on 4 vCPUs (AMD EPYC).", "The learned potential PET-OMat, screening and relaxations of candidate slabs, 3 runs (at most 96 atoms): from 24 s (1 face) to 86 s (7 faces) on 16 vCPUs, summing to 2.3 min.", "r²SCAN relaxation in a fixed cell, 5 runs (spin-polarised, cell with vacuum): from 38 s (16 atoms, 81 k-points, 5 steps) to 3.7 min (32 atoms, 54 k-points, 7 steps) on 16 vCPUs (AMD EPYC), summing to 10 min.", "r²SCAN single point, 7 runs (spin-polarised): from 29 s (16 atoms, 196 k-points, cell with vacuum) to 3.9 min (32 atoms, 112 k-points, cell with vacuum) on 16 vCPUs (AMD EPYC), summing to 14 min.", "r²SCAN single point, 3 runs (4 atoms, spin-polarised): from 1.7 min (3,920 k-points) to 3.4 min (4,480 k-points) on 4 vCPUs (AMD EPYC), summing to 7.0 min.", "Together these used 7.7 vCPU-hours.", "These runs were for 5 cuts of its faces together."]}}